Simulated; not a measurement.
{"formula": "HfC", "space_group": "Fm-3m", "property": "core-level shift in X-ray photoemission", "of": {"line": "Hf 4f", "reference": "hafnium, in space group 194"}, "method": {"name": "r²SCAN without spin–orbit coupling, with a core electron lifted to the Fermi level on one atom in a supercell of 32 atoms, and the valence electrons relaxed (ΔSCF). Our own script subtracts the reference crystal's result", "program": "VASP 6.6.1", "known_error": "In our tests on 43 lines of metals it missed the measured shifts by 0.3 eV on average, and Pd's and Pt's in intermetallics were about 0.6 too high."}, "notes": ["A positive shift is a higher binding energy than the reference's. The initial-state part is from the level's depth in the ground state, and the screening part is positive where the hole is screened less well than in the reference. Satellites, vibrations and surfaces are left out.", "The level's depth is from the crystal's own cell, and the screening part from two runs of the supercell with the same settings, with the hole and without. There the hole's atom is a species of its own, and the others may have softer PAW files.", "The reference was calculated at its measured structure."], "values": {"binding_energy_from_the_fermi_level_eV": 14.0, "binding_energy_shift_eV": -0.2, "initial_state_part_eV": -0.98, "screening_part_eV": 0.78, "counted_from": "the Fermi level", "reference_counted_from": "the Fermi level"}, "structure": {"cell": {"a": 4.641}, "sites": [["Hf", "4a", 0, 0, 0], ["C", "4b", 0.5, 0.5, 0.5]], "relaxed_in": "r²SCAN", "starting_structure": "a calculated one from the Materials Project"}, "ground_state": {"method": "r²SCAN", "program": "our DFT code", "energy_above_hull_meV_per_atom": 0, "magnetic_order": "none"}, "run_times": {"this_property": ["VASP, r²SCAN ground state with its core levels, 2 runs (2 atoms): 10 s (20×20×20 k-mesh) and 29 s (5,733 k-points) on 16 vCPUs (AMD EPYC).", "VASP, r²SCAN ΔSCF core-level binding energy from a ground state and a core-hole run, 2 runs: 8.0 min (36 atoms, 48 k-points) and 8.1 min (32 atoms, 4×4×4 k-mesh) on 16 vCPUs (AMD EPYC).", "Together these used 4.5 vCPU-hours.", "Its runs, timed or not, include those on its reference."]}}